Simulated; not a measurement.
{"property": "adsorption energy", "adsorbate": "ZrCl4", "adsorbate_name": "zirconium tetrachloride", "adsorbate_formula": "Cl4Zr", "surface": "bare α-Al₂O₃(1-102)", "series": ["Adsorption of the compounds MCl4 on bare α-Al₂O₃(1-102), changing the central atom M", "Adsorption of ZrCl4 on bare Al₂O₃, changing its form and face", "Adsorption of ZrCl4 on α-Al₂O₃(1-102), changing how the surface is ended"], "definition": "The energy of the slab with one adsorbate, less those of the relaxed clean slab and the free adsorbate, so that a negative one means binding. It has no zero-point, thermal or spin–orbit term.", "method": "Plane-wave PAW DFT, with a dipole correction and Gaussian smearing of 0.01 eV, extrapolated to none. r²SCAN+rVV10 relaxed the slabs at a cutoff of 570 eV with the Γ point. rev-vdW-DF2, RPBE-D3, HSE06-D3 and ωB97M-V are self-consistent single points on those structures, at 510 eV (570 for ωB97M-V). D3 is the dftd3 library's, with zero damping for RPBE and Becke–Johnson damping for HSE06. The free adsorbate is in a box, at Γ. The DFT code's cutoffs are the middle of a smooth edge, and its single points have its search for lower electronic states. The slab's runs have no spin, and that with the adsorbate was tested for a magnetic state.", "slab": "The slab was cut from the bulk crystal, with 3 layers of five planes, of which the lowest is held. Its back is bare and relaxed. Its cell has 90 O and 60 Al, and one adsorbate on one side, which is 0.82 per nm².", "search": "The learned potential PET-MAD with D3 and another learned potential proposed poses from 208 starts and 48 further moves. DFT took a few steps in 9 trials, and went on to relax 3. The search was for the whole molecule, and didn't look for its reactions, whose products may lie much lower. Starts were put in contact, so a barrier may lie between the gas and a structure here.", "known_errors": "Against 25 measured energies of small molecules on bare MgO, TiO₂ and ZnO, r²SCAN+rVV10 passed our check. It missed them by 0.12 eV on average (20% of their mean), always binding too strongly, and changes between like cases by 0.08 eV (23%). The other methods' errors in the energies were 9% in rev-vdW-DF2, 17% in RPBE-D3, 24% in HSE06-D3 and 19% in ωB97M-V. None of those adsorbates had Cl or Zr, so this case counts as unchecked. In 76 adsorptions of molecules on silicon and, less often, its oxide and nitride, mostly weak ones, the mean differences from our values corrected to CCSD(T) were 8% (0.05 eV) for r²SCAN+rVV10, 10% for rev-vdW-DF2, 12% for ωB97M-V, 15% for RPBE-D3 and 17% for HSE06-D3. In 70 random cases, two searches that were at least as thorough as this one differed by over 0.05 eV in five (by up to 1.2 eV, or about 50%), and in a sixth only one of them found a minimum with the molecule whole. So a lower structure is missed in a few per cent or more. In 25 cases, 1.3 to 2 times the area moved the energy by 0.02 eV on average (1%), and 0.19 at most. In 27 cases on nine crystalline faces, a slab half as thick again moved it by 0.01 eV on average (1%) and 0.08 at most, but on rutile TiO₂(110) the thickness moved it by up to 0.3 eV (12%).", "adsorption_energy_eV": {"r²SCAN+rVV10": -3.65, "rev-vdW-DF2": -3.21, "RPBE-D3": -3.05, "HSE06-D3": -4.0, "ωB97M-V": -3.83}, "agreement": "The 5 functionals agree on the sign. They span 0.95 eV, or 26% of r²SCAN+rVV10's value.", "log10_of_the_desorption_rate_per_s": {"about": "Only an estimate, which takes the binding energy for the barrier. Its prefactor of 1e16 per second is assumed, and could be off by two or three powers of ten. Each 0.1 eV of error in the energy is about another, and r²SCAN+rVV10 mostly binds too strongly, so the true rate is probably higher, and may lie outside the range. A reaction may come first.", "150 °C": {"r²SCAN+rVV10": -27, "range_over_the_functionals": [-32, -20]}, "300 °C": {"r²SCAN+rVV10": -16, "range_over_the_functionals": [-19, -11]}}, "in_r²SCAN+rVV10": {"geometry": {"about": "A bond here is a distance within 0.4 Å of the sum of two covalent radii, or 0.3 Å with H.", "binding": "Its Zr is bonded to 2 O of the surface; 3 of its Cl are each bonded to 1 Al of the surface.", "bonds_to_the_surface": {"adsorbate Zr (which had bonds to 4 Cl) to surface O (which had bonds to 3 Al)": {"ang": [2.11, 2.13], "bond_index_ICOBI": [0.6, 0.55]}, "adsorbate Cl (which had bonds to 1 Zr) to surface Al (which had bonds to 5 O)": {"ang": [2.31, 2.35, 2.36], "bond_index_ICOBI": [0.51, 0.46, 0.48]}}, "height_of_its_lowest_Zr_over_the_outermost_O_ang": 1.76, "its_most_changed_bonds_free_and_adsorbed_ang": {"Zr–Cl": [[2.323, 2.576], [2.323, 2.506], [2.323, 2.482], [2.324, 2.368]]}, "largest_move_in_the_slab_but_for_H_ang": {"O": 0.3}, "shortest_distance_to_its_periodic_images_ang": 6.73}, "parts_of_the_energy_eV": {"straining_the_slab": 1.79, "straining_the_adsorbate": 2.14, "joining_the_two_in_those_shapes": -7.58}, "rVV10's_term_within_the_whole_eV": -0.61, "bader_charges_e": {"net_on_the_adsorbate's_atoms": -0.3, "at_its_closest_bonds_before_and_after": {"adsorbate Zr (which had bonds to 4 Cl)": [2.35, 2.49], "surface O (which had bonds to 3 Al)": [-1.7, -1.57], "adsorbate Cl (which had bonds to 1 Zr)": [-0.59, -0.74], "surface Al (which had bonds to 5 O)": [2.58, 2.58]}}, "dipole_of_the_free_adsorbate_debye": 0.01, "shift_of_the_vacuum_level_on_adsorption_eV": 0.96, "vibrations": {"about": "Harmonic and unscaled. The slab is fixed but for atoms bonded to the adsorbate (unless 6.5 or more times as heavy as their partner), so some modes are partly the slab's. The zero-point change is with all of it fixed. The adsorbed list has only modes with over 12% of their kinetic energy on the adsorbate, so it may lack the Zr–O and Al–Cl stretching against the surface, in which mostly the slab's lighter atom moves. Modes against the surface are rough, and those under 100 cm⁻¹ aren't listed.", "free_per_cm": [425, 423, 422, 373, 105, 104, 104], "adsorbed_per_cm": [395, 383, 374, 363, 293, 274, 245, 230, 217, 208, 159, 150, 135, 117, 101], "change_of_zero_point_energy_on_adsorption_eV": 0.05}, "structure": {"about": "In Å, from the slab's nearest atom, with z along the outward normal.", "cell_ang": [[10.798, 0.0, 0.0], [0.674, 11.272, 0.0], [0.0, 0.0, 30.0]], "adsorbate": ["Zr 1.33 0.57 1.53", "Cl 1.44 -1.90 1.73", "Cl 3.83 0.45 1.67", "Cl -0.52 2.36 1.63", "Cl 1.26 0.83 3.89"], "nearest_atoms_of_the_slab": ["O 0.00 0.00 0.00", "O 1.78 1.83 -0.13", "Al -0.06 1.89 -0.58", "Al 0.76 -1.63 -0.50", "Al 4.25 -0.47 -0.46", "O 3.99 1.33 -1.20", "O -0.68 -2.70 -0.27", "O 6.02 -0.43 -0.27", "O 2.34 -0.69 -1.11", "O -0.17 3.59 -1.24", "O -2.40 4.08 -0.29", "O -1.82 1.52 -1.18", "O 1.60 -3.23 -1.19", "O 4.04 -2.28 -0.25", "Al 3.19 3.02 -0.67", "Al 2.23 0.96 -1.95", "O 6.45 2.24 -0.27", "Al -1.05 5.27 -0.67"]}}, "orbital_levels_from_the_vacuum_eV": {"about": "A thin slab's edges differ from a thick crystal's, and may be those of either face. An empty level within 1.2 eV of the vacuum is left out.", "r²SCAN+rVV10": {"clean_slab_over_the_whole_zone": {"highest_filled": -6.55, "lowest_empty": -1.76}, "free_adsorbate": {"highest_filled": -8.67, "lowest_empty": -3.37}, "with_the_adsorbate_on_the_mesh": {"highest_filled": -7.45, "lowest_empty": -3.6, "shares_of_those_on_the_adsorbate": [0.02, 0.87]}}, "HSE06": {"clean_slab_over_the_whole_zone": {"highest_filled": -7.35, "lowest_empty": -1.57}, "free_adsorbate": {"highest_filled": -9.3, "lowest_empty": -3.11}, "with_the_adsorbate_on_the_mesh": {"highest_filled": -8.28, "lowest_empty": -3.24, "shares_of_those_on_the_adsorbate": [0.02, 0.86]}}}, "runs_below": "They are those on the slab with its adsorbate, and any that ran out of memory. The references' had like inputs, and are left out with their warnings. The first steps were stopped after six on purpose, which the DFT code can call a failure.", "run_times": ["relaxations with a learned potential, and not DFT (155 atoms): 32 s on one shared H100.", "search for poses with the learned potential PET-MAD-S 1.6.0 and D3 (155 atoms): 1,524 s on 16 vCPUs (AMD EPYC).", "r²SCAN+rVV10 first steps from several poses in the DFT code, 3 runs (155 atoms): 68 to 460 s each on 8 vCPUs (AMD EPYC, Intel Xeon).", "r²SCAN+rVV10 relaxation, 2 runs (155 atoms): 139 to 171 s each on 8 vCPUs (Intel Xeon).", "r²SCAN+rVV10 forces at displaced structures, for vibrations, in the DFT code (155 atoms): 2,488 s on 8 vCPUs (Intel Xeon).", "r²SCAN+rVV10 single point (155 atoms): 812 s on 8 vCPUs (Intel Xeon).", "rev-vdW-DF2 and RPBE single points (155 atoms): 39 s on 8 vCPUs (AMD EPYC).", "HSE06 single point (155 atoms): 296 s on 8 vCPUs (AMD EPYC).", "ωB97M-V single point (155 atoms): 838 s on 8 vCPUs (AMD EPYC)."]}